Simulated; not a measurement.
{"formula": "AgRhSe2", "space_group": "R-3m", "property": "elastic stiffness", "method": {"name": "r²SCAN, from the stresses under strains of about 1% with the atoms relaxed, at 0 K", "program": "dft", "known_error": "In our tests of r²SCAN on semiconductors and insulators without moments, the bulk modulus was typically 6% from the measured one (167 crystals), and the shear modulus 4%, mostly too high (57). The strained cells have tetrahedra with Blöchl's correction."}, "notes": ["The constants are the independent ones, in Voigt's notation, with x along a and y in the plane of a and b.", "The first three moduli are a polycrystal's, as Hill's means of Reuss's and Voigt's bounds, and they give the sound speeds and the Debye temperature. The hydrostatic bulk modulus is a single crystal's, in the limit of zero pressure. The minimum conductivity is Cahill's estimate of what vibrations alone would carry in the same solid fully disordered, at high temperature, and isn't the crystal's.", "An elastically stable crystal can still have unstable vibrations.", "The remaining notes are on the crystal's structure and ground state.", "r²SCAN puts Cu's and Ag's filled d levels too high, so such a compound's gap is typically 0.6 to 1.1 eV too narrow, and can close."], "caution": "Some of these results are doubtful; see the notes after them.", "structure": {"cell": {"a": 3.705, "c": 22.538}, "sites": [["Ag", "3a", 0, 0, 0], ["Rh", "3b", 0, 0, 0.5], ["Se", "6c", 0, 0, 0.1105]], "relaxed_in": "r²SCAN", "starting_structure": "a calculated one from the Alexandria database"}, "values": {"bulk_modulus_GPa": 80.8, "shear_modulus_GPa": 18.9, "young_modulus_GPa": 52.6, "poisson_ratio": 0.39, "elastically_stable": true, "elastic_constants_GPa": {"C11": 112, "C12": 45.6, "C13": 59.3, "C33": 214, "C44": 5.2, "C14": 0.0}, "density_g_per_cm3": 6.86, "hydrostatic_bulk_modulus_GPa": 76.5, "bulk_modulus_bounds_GPa": [76.5, 85.1], "shear_modulus_bounds_GPa": [10.9, 26.9], "universal_anisotropy_index": 7.5, "bulk_over_shear_modulus": 4.28, "young_moduli_along_x_y_z_GPa": [86.3, 86.3, 170], "linear_compressibilities_along_x_y_z_per_TPa": [5.81, 5.81, 1.45], "longitudinal_sound_speed_km_per_s": 3.93, "transverse_sound_speed_km_per_s": 1.66, "mean_sound_speed_km_per_s": 1.88, "debye_temperature_K": 198, "minimum_lattice_thermal_conductivity_W_per_m_K": 0.51}, "ground_state": {"method": "r²SCAN", "program": "dft", "energy_above_hull_meV_per_atom": 30, "magnetic_order": "none"}, "notes_on_the_results": {"notes": ["The crystal is so anisotropic that its polycrystal's shear modulus, and what follows from that, is only a rough guide."]}, "run_times": {"this_property": ["r²SCAN relaxation in a fixed cell for the elastic constants, 4 runs (4 atoms, 20×20×20 k-mesh): from 28 s (4 steps) to 64 s (3 steps) on 16 vCPUs, summing to 3.5 min."]}}